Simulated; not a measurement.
{"formula": "HfN", "space_group": "Fm-3m", "property": "sound speeds, the Debye temperature, and rough estimates of the thermal conductivity", "method": {"name": "Christoffel's equation for sound, starting from the crystal as relaxed in AM05", "program": "VASP 6.6.1", "run_in": "AM05", "by_quantity": ["Debye temperature, longitudinal speed of sound, transverse speed of sound: AM05, from the elastic constants"], "in_general": "The elastic constants, from strained cells in the ground state's own method, give the speeds and the Debye temperature. Cahill's model gives the conductivity of a glass, and Slack's formula a rough one for the crystal, with no scattering calculated and the anharmonicity guessed from Poisson's ratio. In our test on 51 measured crystals, with r²SCAN's elastic constants, Slack's was typically off by a factor of 2.6, either way. The ground state's own program gives the stresses. Our own scripts fit the elastic constants to them, and apply the published formulas."}, "values": {"longitudinal_sound_speed_of_a_polycrystal_in_km/s": 6.06, "shear_sound_speed_of_a_polycrystal_in_km/s": 3.45, "Debye_mean_of_the_sound_speeds_in_km/s": 3.77, "highest_sound_speed_in_any_direction_in_km/s": 6.79, "lowest_sound_speed_in_any_direction_in_km/s": 2.94, "acoustic_impedance_of_a_polycrystal_in_MRayl": 85.1, "Debye_temperature_from_the_elastic_constants_in_K": 500, "least_lattice_thermal_conductivity_at_300_K_by_Cahill's_model_in_W/(m_K)": 1.2, "lattice_thermal_conductivity_at_300_K_by_Slack's_formula_in_W/(m_K)": null}, "structure": {"cell": {"a": 4.498}, "sites": [["Hf", "4a", 0, 0, 0], ["N", "4b", 0.5, 0.5, 0.5]], "relaxed_in": "AM05", "starting_structure": "a measured one from the Crystallography Open Database"}, "notes_on_the_results": {"notes": ["Sound, from the elastic constants by VASP's AM05: in a polycrystal 6.06 km/s lengthwise and 3.45 in shear, from a bulk modulus of 293 GPa, a shear modulus of 167 GPa and a density of 14.05 g/cm³. Its acoustic impedance is 85.1 MRayl.", "The three waves' speeds in km/s are 6.79, 2.94 and 2.94 along a. Over all directions they range from 2.94 to 6.79.", "Debye temperature: 500 K, from a mean speed of 3.77 km/s, which is over the single crystal's directions and weights the slowest waves most.", "Cahill's model gives 1.20 W/(m K) at 300 K for the conductivity that its lattice would have as a glass, which is roughly the least that it could have.", "In AM05 it is a metal, whose electrons carry and scatter heat, so Slack's estimate is left out."]}, "run_times": {"this_calculation": ["The learned potential PET-OMat, finite-difference Hessian to precondition DFT's relaxation, 2 runs (2 atoms): 1 s each on 4 vCPUs (AMD EPYC).", "VASP, AM05 relaxation in a fixed cell for the elastic constants, 2 runs (2 atoms, 26×26×26 k-mesh, 1 step): 88 s to 2.2 min each on 16 vCPUs (AMD EPYC).", "Together these used 58 vCPU-minutes."]}}